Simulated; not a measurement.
{"formula": "Fe2TiSi", "space_group": "Fm-3m", "property": "point defect", "of": {"defect": "C on Si's site"}, "method": {"name": "HSE06 supercell at one k-point, with the atoms held where r²SCAN left them after a search in PBEsol, and corrected for its size", "program": "VASP 6.6.1, with our DFT code for the band gap and the permittivities, and pydefect 0.10.1 for the correction", "known_error": "This sort of defect wasn't checked systematically, but donors' levels deeper than 0.1 eV were 0.3 eV from measured ones on average, and anion vacancies' 0.5 eV."}, "notes": ["VASP then ran HSE06 on one of the defect's structures and on the perfect cell, with the atoms held. Those are the states that were stable in r²SCAN or might become so, and the hybrid hasn't tested any other charge. The valence-band top is the perfect cell's highest level, moved by r²SCAN's step from its k-point to the true top, and the gap of 1.9 eV is HSE06's by our DFT code.", "An electron that might trap itself beside it wasn't sought. Only the nearest neighbours are listed, so longer bonds may be left out.", "HSE06 may make the gap of a non-magnetic compound of Fe far too wide, as it does pyrite's by over 1 eV, so levels may lie nearer one edge or both than is given.", "The remaining notes are on the crystal's structure and ground state.", "In an intermetallic compound, boride, carbide or silicide of a transition metal, the gap in r²SCAN can be too wide as well as too narrow."], "values": {"host_band_gap_eV": 1.93, "stable_charges": [0], "transition_levels": []}, "structure": {"cell": {"a": 5.644}, "sites": [["Fe", "8c", 0.25, 0.25, 0.25], ["Ti", "4a", 0, 0, 0], ["Si", "4b", 0.5, 0.5, 0.5]], "relaxed_in": "r²SCAN", "starting_structure": "a calculated one from the Materials Cloud three-dimensional crystals database, as copied in the data set Massive Atomic Diversity"}, "ground_state": {"method": "r²SCAN", "program": "our DFT code", "energy_above_hull_meV_per_atom": 0, "magnetic_order": "none"}, "notes_on_the_results": {"notes": ["Charges from +2 to −2 were calculated, in a supercell of 64 atoms whose images lie 9.8 Å apart. There, at one mean-value k-point, away from Γ, VASP relaxed 16 defect structures with PBEsol, and then, with r²SCAN, the best at each charge that the defect held. A relaxation stops, often at its first step in the second functional, once it is predicted to gain under 4 meV more in the first or 8 meV in the second, and that gain is counted. One that runs out of steps may have up to 50 meV left. The size correction (after Kumagai and Oba) uses a static permittivity of 49.", "The defect is neutral at every Fermi level, with no level found in the gap. No positive state was found to be stable in the gap. No negative state was found to be stable in the gap.", "Counting from the valence-band top, the study from r²SCAN's energies, in the same gap, has no level in the gap.", "At a charge of 0, it has 4 Fe at 2.00 to 2.04 Å and 5 Ti at 2.25 to 2.90 Å, where Si had 8 Fe at 2.44 Å and 6 Ti at 2.82 Å (of which 4 Fe are now 2.93 to 2.96 Å away and 1 Ti is now 3.48 Å away), and lies 0.7 Å off the site."]}, "run_times": {"this_property": ["Our DFT code, r²SCAN single point (4 atoms, 6×6×6 k-mesh): 4 s on 4 vCPUs (AMD EPYC).", "Our DFT code, HSE06 single point with band energies (4 atoms, 7×7×7 k-mesh, bands at 1 k-point): 14 s on 16 vCPUs (AMD EPYC).", "Our DFT code, r²SCAN single point with band energies (4 atoms, 432 k-points, bands at 4 k-points): 4 s on 4 vCPUs (AMD EPYC).", "Our DFT code, r²SCAN DFPT Γ-point phonons, permittivity and Born charges with their ground state (4 atoms, 8×8×8 k-mesh, further k-points of its own for the field's response): 17 s on 4 vCPUs (AMD EPYC).", "pydefect, finite-size charge corrections, 14 runs: 2 s each on 4 vCPUs, summing to 28 s.", "Its runs, timed or not, include those on the perfect crystal, and the semilocal search for the defect's structures."]}}